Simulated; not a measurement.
{"formula": "C15H21N2P", "space_group": "P-1", "property": "band gap", "method": {"name": "HSE06, without phonons or spin–orbit coupling, but for the values that name the coupling", "program": "dft", "known_error": "In our tests on crystals of molecules or rare-gas atoms, HSE06's gap was 2 to 4.6 eV narrower than our G₀W₀'s and 3.8 narrower than one measured band gap, though 0.3 above one edge of absorption."}, "notes": ["HSE06's band edges were sought on its k-mesh, at points where the ground state's bands lie at or near their edges, and where its own levels pointed to a narrower gap. So a place that symmetry doesn't fix is usually taken from those bands, and is only rough.", "Coordinates of k are in the reciprocal axes of the conventional cell."], "structure": {"cell": {"a": 8.116, "b": 8.581, "c": 11.619, "alpha": 109.27, "beta": 93.78, "gamma": 107.49}, "sites": [["C", "2i", -0.0174, 0.201, 0.1869], ["C", "2i", 0.0025, 0.3154, 0.3084], ["C", "2i", 0.0323, 0.8974, 0.3259], ["C", "2i", 0.1077, 0.2363, 0.1147], ["C", "2i", 0.1184, 0.443, 0.8665], ["C", "2i", 0.1493, 0.4684, 0.3556], ["C", "2i", 0.2433, 0.3734, 0.6356], ["C", "2i", 0.2582, 0.3888, 0.1624], ["C", "2i", 0.2746, 0.5064, 0.2839], ["C", "2i", 0.3731, 0.0072, 0.6446], ["C", "2i", 0.3901, 0.1049, 0.7715], ["C", "2i", 0.453, 0.881, 0.6056], ["C", "2i", 0.4279, 0.0556, 0.1835], ["C", "2i", 0.4942, 0.0712, 0.8562], ["C", "2i", 0.4481, 0.1531, 0.3095], ["H", "2i", 0.0108, 1.0064, 0.3965], ["H", "2i", 0.0176, 0.4784, 0.825], ["H", "2i", 0.0967, 0.7147, 0.6366], ["H", "2i", 0.07, 0.3905, 0.9362], ["H", "2i", 0.0925, 0.9455, 0.2575], ["H", "2i", 0.1329, 0.9168, 0.8517], ["H", "2i", 0.1219, 0.8498, 0.3678], ["H", "2i", 0.0915, 0.1464, 0.0201], ["H", "2i", 0.1367, 0.4057, 0.5979], ["H", "2i", 0.1672, 0.5607, 0.4496], ["H", "2i", 0.2356, 0.5594, 0.9104], ["H", "2i", 0.2795, 0.2823, 0.5598], ["H", "2i", 0.2968, 0.0301, 0.5755], ["H", "2i", 0.3562, 0.4941, 0.68], ["H", "2i", 0.3568, 0.3477, 0.0009], ["H", "2i", 0.3872, 0.6271, 0.3202], ["H", "2i", 0.3502, 0.0793, 0.1158], ["H", "2i", 0.3857, 0.2515, 0.3398], ["H", "2i", 0.4378, 0.8098, 0.5069], ["H", "2i", 0.4771, 0.5413, 0.1221], ["H", "2i", 0.5101, 0.1456, 0.9545], ["P", "2i", 0.1727, 0.2795, 0.7498], ["N", "2i", 0.3142, 0.2309, 0.8196], ["N", "2i", 0.3866, 0.4183, 0.0942]], "relaxed_in": "r²SCAN+rVV10", "starting_structure": "a measured one from the Crystallography Open Database"}, "values": {"band_gap_eV": 4.36, "gap_type": "indirect, but nearly direct", "valence_top_at": "zone-boundary point k = (0, 0, 0.5)", "conduction_bottom_at": "near k = (0.13, 0.2, 0.1)", "least_direct_gap_eV": 4.38, "least_direct_gap_at": "near k = (0.08, 0.09, 0.28)", "band_gap_with_spin_orbit_eV": 4.36}, "ground_state": {"method": "r²SCAN+rVV10", "program": "dft", "energy_above_hull_meV_per_atom": 122, "band_gap_eV": 3.59, "magnetic_order": "none"}, "notes_on_the_results": {"notes": ["At their nearest, the two edges' k-points lie 0.26 Å⁻¹ apart.", "Spin–orbit coupling doesn't change the gap in r²SCAN on this structure, and so is taken not to change HSE06's.", "The remaining notes are on the crystal's structure and ground state.", "Its volume ends 8% smaller than in the measured structure from which it began. The calculation leaves out thermal and zero-point expansion."]}, "run_times": {"this_property": ["HSE06 single point with band energies (78 atoms, 12 k-points, bands at 9 k-points): 81 s on 32 vCPUs (Intel Xeon).", "r²SCAN single point, 2 runs (78 atoms): 10 s (18 k-points) and 15 s (60 k-points) on 16 vCPUs.", "r²SCAN single point with band energies, 3 runs (78 atoms, 18 k-points): from 17 s (bands at 55 k-points) to 83 s (bands at 96 k-points) on 16 vCPUs, summing to 2.0 min.", "r²SCAN+SOC single point with band energies (78 atoms, 18 k-points, with a search for the band edges over many further k-points): 78 s on 16 vCPUs (Intel Xeon).", "Together these used 1.7 vCPU-hours.", "Of these, the runs added for a study of the band edges with spin–orbit coupling (methods run: r²SCAN, r²SCAN+SOC) used 60 vCPU-minutes.", "A calculation may also rest on runs that weren't added for it."]}}